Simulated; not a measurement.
{"formula": "Sc8As3NS3", "space_group": "R-3m", "property": "orbital make-up of the electronic states", "method": {"name": "r²SCAN, with Löwdin's projections of the states", "program": "our DFT code", "known_error": "In our tests on 61 crystals, our DFT code and VASP agreed within 0.05 eV on a centre and 1 point on a share nine times in ten, but another choice of orbitals often changes a share by 10 to 60% of itself, and typically moves a centre by 0.1 eV, or by 0.3 for an early metal's d and 0.7 for a metal's p."}, "notes": ["Our DFT code projects the states on free atoms' orbitals, made orthogonal by Löwdin's method, and our own script averages over energy, so counts and shares are approximate.", "A shell's centre is the mean energy of the middle 80% of its filled states, over all its element's atoms, and its marks are the means around their 10% and 90% points. Its count includes its share of the bonds, so a formally empty shell has one too.", "What a shell has below the lowest energy that is counted, as in the 2s bands of N, O and F, is left out, so its count can be short.", "Energies are from the Fermi level, and states are counted down to −12 eV, or −17 for As 4s. A shell may have gaps between its marks, so its centre is a mean and needn't be a level. Weight in a distant band can pull a mark far out, and the centre too.", "Densities of states are of both spins, and are converged to about 5%, except beside narrow peaks and in dips. Those at the Fermi level are averaged over about 0.1 eV, so beside a steep edge they take in its tail.", "The rest of the states lies in shells that aren't named, such as most elements' outer s, or in no orbital, as between the atoms. Most metals' empty p shells aren't projected on, so their neighbours' counts and shares take in part of that weight.", "The d shell of Sc is wide enough to take in part of the neighbours' states, so its weight in the filled states and at the Fermi level can be too high."], "values": {"filled_shells": {"Sc 3d": {"electrons_per_atom": 1.8, "centre_eV": -2.79, "lower_mark_eV": -6.5, "upper_mark_eV": -0.2}, "As 4s": {"electrons_per_atom": 1.5, "centre_eV": -11.49, "lower_mark_eV": -11.9, "upper_mark_eV": -10.6}, "As 4p": {"electrons_per_atom": 4.0, "centre_eV": -3.31, "lower_mark_eV": -5.1, "upper_mark_eV": -2.1}, "N 2p": {"electrons_per_atom": 4.3, "centre_eV": -4.3, "lower_mark_eV": -5.1, "upper_mark_eV": -3.6}, "S 3p": {"electrons_per_atom": 4.8, "centre_eV": -5.36, "lower_mark_eV": -6.4, "upper_mark_eV": -3.9}}, "states_at_the_fermi_level_per_eV_per_atom": 0.56, "mean_states_per_eV_per_atom_in_ranges_from_the_fermi_level": {"−1.5 to 0 eV": 0.27, "−0.3 to 0 eV": 0.58, "0 to 0.3 eV": 0.46, "0 to 1.5 eV": 0.62}, "shares_at_the_fermi_level_percent": {"Sc 3d": 85, "As 4p": 4, "S 3p": 2, "the rest": 9}, "states_at_the_fermi_level_per_eV_per_atom_of_its_element": {"Sc 3d": 0.9, "As 4s": 0.004, "As 4p": 0.099, "N 2p": 0.024, "S 3p": 0.065}}, "structure": {"cell": {"a": 7.394, "c": 18.301}, "sites": [["Sc", "6c", 0, 0, 0.2507], ["Sc", "18h", 0.1477, 0.8523, 0.0721], ["As", "9d", 0.5, 0, 0.5], ["N", "3a", 0, 0, 0], ["S", "9e", 0.5, 0, 0]], "relaxed_in": "r²SCAN", "starting_structure": "a calculated one from the Alexandria database"}, "ground_state": {"method": "r²SCAN", "program": "our DFT code", "energy_above_hull_meV_per_atom": 104, "magnetic_order": "none"}, "notes_on_the_results": {"notes": ["Within 1.5 eV of the Fermi level the density of states, per eV and atom and averaged over about 0.1 eV, is highest (0.94) at +1.35 eV. Within 1.5 eV of the Fermi level it is lowest (0.003) at −1.35 eV."]}, "run_times": {"this_property": ["Our DFT code, r²SCAN single point with density of states (15 atoms, 6×6×6 k-mesh, 11×11×11 k-mesh for the density of states): 19 s on 16 vCPUs (AMD EPYC)."]}}